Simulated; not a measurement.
{"formula": "MoRu4Al3", "space_group": "P4/mmm", "property": "Mössbauer parameters", "of": {"nucleus": "99Ru"}, "method": {"name": "r²SCAN", "program": "dft", "known_error": "In our tests its isomer shifts missed 11 measured ones by 0.06 mm/s on average, of a range of 1.9."}, "notes": ["The parameters are for atoms at rest. Velocities are for the γ ray of 89.4 keV. The coupling is eQVzz, for the excited level's tabulated quadrupole moment Q of +231 mb (Stone, IAEA, INDC(NDS)-0833, 2021).", "The isomer shift is against Ru metal, from the density at the nucleus by a straight line that is fitted to the measured shifts of 11 sites. Four of those are complex ions, which we calculated in salts of our own choice. We haven't compared this nucleus's calculated couplings with measured ones."], "values": {"sites": {"Ru": {"isomer_shift_mm_per_s": -0.31, "quadrupole_coupling_mm_per_s": 0.21, "Vzz_1e21_V_per_m2": 2.65, "asymmetry": 0.06, "Vzz_axis": "at right angles to c"}}}, "structure": {"cell": {"a": 4.255, "c": 6.025}, "sites": [["Mo", "1a", 0, 0, 0], ["Ru", "4i", 0, 0.5, 0.2513], ["Al", "1b", 0, 0, 0.5], ["Al", "1c", 0.5, 0.5, 0], ["Al", "1d", 0.5, 0.5, 0.5]], "relaxed_in": "r²SCAN", "starting_structure": "a calculated one from the Alexandria database"}, "ground_state": {"method": "r²SCAN", "program": "dft", "energy_above_hull_meV_per_atom": 0, "magnetic_order": "none"}, "notes_on_the_results": {"notes": ["By Löwdin's projections, Ru's d orbitals hold 7.51 electrons, and dxy + dx²−y² − (dxz + dyz)/2 − dz² is +0.14, with z along the axis of Vzz. These counts move charge from anions to cations, so they compare only between sites with like neighbours, and to about 0.03 electron. A positive imbalance makes Vzz more positive, but uneven p orbitals, which aren't counted, often outweigh it."]}, "run_times": {"this_property": ["r²SCAN single point with electric field gradients (8 atoms, 3,528 k-points): 6 s on 16 vCPUs (AMD EPYC).", "r²SCAN single point with electric field gradients (8 atoms, 1,694 k-points): 16 s on 4 vCPUs (AMD EPYC).", "r²SCAN single point (8 atoms, 768 k-points): 13 s on 4 vCPUs (AMD EPYC).", "Together these used 3.5 vCPU-minutes."]}}